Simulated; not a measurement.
{"formula": "ZrC", "space_group": "Fm-3m", "property": "sound speeds, the Debye temperature, and rough estimates of the thermal conductivity", "method": {"name": "Christoffel's equation for sound, starting from the crystal as relaxed in RPBE", "program": "dft", "run_in": "RPBE", "by_quantity": ["Debye temperature, longitudinal speed of sound, transverse speed of sound: RPBE, from the elastic constants"], "in_general": "The elastic constants, from strained cells in the ground state's own method, give the speeds and the Debye temperature. Cahill's model gives the conductivity of a glass, and Slack's formula a rough one for the crystal, with no scattering calculated and the anharmonicity guessed from Poisson's ratio. In our test on 51 measured crystals, with r²SCAN's elastic constants, Slack's was typically off by a factor of 2.6, either way. The ground state's own program gives the stresses. Our own scripts fit the elastic constants to them, and apply the published formulas."}, "structure": {"cell": {"a": 4.733}, "sites": [["Zr", "4a", 0, 0, 0], ["C", "4b", 0.5, 0.5, 0.5]], "relaxed_in": "RPBE", "starting_structure": "a measured one from the Crystallography Open Database"}, "values": {"longitudinal_sound_speed_of_a_polycrystal_in_km/s": 8.08, "shear_sound_speed_of_a_polycrystal_in_km/s": 4.93, "Debye_mean_of_the_sound_speeds_in_km/s": 5.44, "highest_sound_speed_in_any_direction_in_km/s": 8.23, "lowest_sound_speed_in_any_direction_in_km/s": 4.82, "acoustic_impedance_of_a_polycrystal_in_MRayl": 52.3, "Debye_temperature_from_the_elastic_constants_in_K": 685, "least_lattice_thermal_conductivity_at_300_K_by_Cahill's_model_in_W/(m_K)": 1.35, "lattice_thermal_conductivity_at_300_K_by_Slack's_formula_in_W/(m_K)": null}, "notes_on_the_results": {"notes": ["Sound, from the elastic constants by the DFT code's RPBE: in a polycrystal 8.08 km/s lengthwise and 4.93 in shear, from a bulk modulus of 213 GPa, a shear modulus of 157 GPa and a density of 6.47 g/cm³. Its acoustic impedance is 52.3 MRayl.", "The three waves' speeds in km/s are 8.23, 4.82 and 4.82 along a. Over all directions they range from 4.82 to 8.23.", "Debye temperature: 685 K, from a mean speed of 5.44 km/s, which is over the single crystal's directions and weights the slowest waves most.", "Cahill's model gives 1.35 W/(m K) at 300 K for the conductivity that its lattice would have as a glass, which is roughly the least that it could have.", "In RPBE it is a metal, whose electrons carry and scatter heat, so Slack's estimate is left out."]}, "run_times": {"this_calculation": ["RPBE relaxation in a fixed cell for the elastic constants, 2 runs (2 atoms, 24×24×24 k-mesh, 1 step): 3 to 4 s each on 16 vCPUs (Intel Xeon)."]}}